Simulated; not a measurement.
{"formula": "ZrMnSi", "space_group": "Pnma", "property": "vacancy", "of": {"defect": "Zr vacancy", "charge": 0}, "method": {"name": "r²SCAN supercell, relaxed in a fixed cell", "program": "dft", "known_error": "In 25 pure metals the vacancy's energy was 0.3 eV from the measured one on average and up to 1.1 eV off; no alloy or metallic compound was checked, and of magnetic compounds only two oxides, whose O vacancies were 0.3 and 0.9 eV too high."}, "notes": ["It is in an antiferromagnetic supercell of 48 atoms that repeats every 10.1 Å.", "In the compound the chemical potential of Zr is at most its element's, and wherever it is lower, the vacancy costs less by as much.", "The remaining notes are on the crystal's structure and ground state.", "r²SCAN can give a metal moments that are too large, or that the real one lacks, and can choose the wrong order.", "r²SCAN's large moments on Mn made several metals' volumes over 5% too large in our tests."], "caution": "The crystal's structure or ground state is in some doubt; see the notes after the results.", "structure": {"cell": {"a": 6.556, "b": 3.859, "c": 7.702}, "sites": [["Zr", "4c", 0.0228, 0.25, 0.1773], ["Mn", "4c", 0.1459, 0.25, 0.5613], ["Si", "4c", 0.2712, 0.25, 0.8741]], "relaxed_in": "r²SCAN", "starting_structure": "a calculated one from the Materials Project"}, "values": {"formation_energy_with_its_atom_put_in_its_element_eV": 4.32, "the_same_with_no_atom_moved_eV": 4.39, "element_as": "ω-Zr (space group P6/mmm, lower in r²SCAN than its usual form)", "change_of_net_moment_muB": 0.8}, "ground_state": {"method": "r²SCAN", "program": "dft", "energy_above_hull_meV_per_atom": 0, "magnetic_order": "antiferromagnetic"}, "notes_on_the_results": {"notes": ["Relaxing moves the nearest atoms: 5 Si by 0.05 Å inwards on average; 6 Mn by under 0.01 Å on average.", "A learned potential (PET-OMat) gave DFT its first guess, and found no other low minimum by pushing the atoms around this vacancy.", "The remaining notes are on the crystal's structure and ground state.", "Only estimates put some other structures of this formula higher, so one may still be lower. They rest partly on a stored DFT result in the DFT code's r²SCAN+rVV10, shifted by a fit to the scale of the DFT code's r²SCAN, and partly on a structure that a learned potential relaxed, and DFT didn't."]}, "run_times": {"this_property": ["The learned potential PET-OMat, relaxations of a supercell with a vacancy (47 atoms, 1 defect position): 26 s on 16 vCPUs (AMD EPYC).", "r²SCAN relaxation in a fixed cell, 2 runs (3×3×3 k-mesh, spin-polarised, 4 steps): 54 s (47 atoms) and 59 s (48 atoms) on 16 vCPUs (AMD EPYC).", "r²SCAN single point, 2 runs (12 atoms, spin-polarised): 72 s (108 k-points) and 78 s (864 k-points) on 4 vCPUs (AMD EPYC).", "r²SCAN single point, 2 runs (47 atoms, spin-polarised): 47 s (3×3×3 k-mesh) and 4.1 min (6×6×6 k-mesh) on 16 vCPUs (AMD EPYC).", "Together these used 2.1 vCPU-hours.", "Its runs, timed or not, include those on the perfect crystal, but not any shared ones behind its element's energy."]}}